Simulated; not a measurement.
{"formula": "In2ZrBr6", "space_group": "P2_1/c", "property": "electric field gradients and quadrupole couplings", "method": {"name": "r²SCAN+rVV10", "program": "dft", "known_error": "In our tests on 74 crystals, 83 quadrupole couplings of various elements lay typically 10% from the measured ones, and within 25% four times in five, though small ones can be far off."}, "notes": ["The gradients are for atoms at rest. Vzz is the tensor's principal value of largest size. A coupling is the size of eQVzz/h, for the isotope's tabulated quadrupole moment Q (Stone, IAEA, INDC(NDS)-0833, 2021). A site's number counts its element's sites in the structure's order.", "Spin–orbit coupling is left out, which can move the gradients at and beside In. In our tests it moved some heavy elements' by next to nothing, and Bi's in Bi₂Se₃ by over half.", "The remaining notes are on the crystal's structure and ground state.", "The gap of a halide in r²SCAN+rVV10 is typically 25 to 35% too narrow, by our tests."], "values": {"sites": {"In": {"Vzz_1e21_V_per_m2": -1.61, "asymmetry": 0.4, "isotope": "115In", "quadrupole_coupling_size_MHz": 30.0, "highest_NQR_line_MHz": 4.93}, "Zr": {"Vzz_1e21_V_per_m2": -0.55, "asymmetry": 0.76, "isotope": "91Zr", "quadrupole_coupling_size_MHz": 2.35, "highest_NQR_line_MHz": 0.648}, "Br1": {"Vzz_1e21_V_per_m2": 7.7, "asymmetry": 0.77, "Vzz_axis": "towards a neighbouring Zr", "isotope": "79Br", "quadrupole_coupling_size_MHz": 57.5, "highest_NQR_line_MHz": 31.4}, "Br2": {"Vzz_1e21_V_per_m2": 9.1, "asymmetry": 0.66, "Vzz_axis": "towards a neighbouring Zr", "isotope": "79Br", "quadrupole_coupling_size_MHz": 67.9, "highest_NQR_line_MHz": 36.4}, "Br3": {"Vzz_1e21_V_per_m2": 7.75, "asymmetry": 0.54, "Vzz_axis": "towards a neighbouring Zr", "isotope": "79Br", "quadrupole_coupling_size_MHz": 57.8, "highest_NQR_line_MHz": 30.3}}}, "structure": {"cell": {"a": 7.332, "b": 7.541, "c": 12.64, "beta": 124.78}, "sites": [["In", "4e", 0.2726, 0.07, 0.7592], ["Zr", "2a", 0, 0, 0], ["Br", "4e", 0.1755, 0.0072, 0.2485], ["Br", "4e", 0.2318, 0.7136, 0.0342], ["Br", "4e", 0.3262, 0.2, 0.0364]], "relaxed_in": "r²SCAN+rVV10", "starting_structure": "a calculated one from the Open Quantum Materials Database"}, "ground_state": {"method": "r²SCAN+rVV10", "program": "dft", "energy_above_hull_meV_per_atom": 0, "magnetic_order": "none"}, "notes_on_the_results": {"notes": ["By Löwdin's projections, Br1's p orbital along the axis of Vzz holds 1.73 electrons, and the two across it 1.80 each on average; Br2's p orbital along the axis of Vzz holds 1.72 electrons, and the two across it 1.81 each on average; Br3's p orbital along the axis of Vzz holds 1.73 electrons, and the two across it 1.80 each on average. These counts move charge from anions to cations, so they compare only between sites with like neighbours, and to about 0.03 electron. In our tests an imbalance of under 0.2 electron followed the gradient poorly."]}, "run_times": {"this_property": ["r²SCAN+rVV10 single point with electric field gradients (18 atoms, 72 k-points): 14 s on 16 vCPUs (Intel Xeon).", "r²SCAN+rVV10 single point (18 atoms, 72 k-points): 17 s on 16 vCPUs (Intel Xeon).", "Together these used 8.3 vCPU-minutes."]}}